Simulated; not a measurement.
{"step": "CH3NH2* → CH3NH* + H*", "face": "IrAl(110)", "about": "Part of a network of reactions for the thermal atomic layer deposition of IrAl on itself. The slab was cut from the crystal at rev-vdW-DF2's lattice (a = 3.006 Å), and is 6.5 Å thick, with its lowest 50% of atoms held and Al and Ir outermost. In rev-vdW-DF2 it had the lowest surface energy, by only 1 to 3%, of 8 endings of 5 low-index faces that aren't polar, each in its smallest cell, at chemical potentials midway between those of the film's equilibria with its two neighbouring solids. In rev-vdW-DF2's tests of this slab with Cl, CO and an adatom, a finer k-mesh than the energies' moved an energy of adsorption by up to 0.04 eV (2.2%), a wider cell (where the site was the same) by 0.02 eV (1.0%), and more held layers by 0.08 eV (4.1%), where the percentages are of those energies' mean size.", "method": "Plane-wave PAW DFT in our DFT code. rev-vdW-DF2 made the structures and vibrations, from starts that learned potentials proposed, and r²SCAN+rVV10, optB88-vdW and RPBE are single points on those structures. optB88-vdW is close kin to rev-vdW-DF2, so their agreement shows little, and RPBE has no dispersion, so it binds large fragments too weakly. A star marks what is adsorbed. Each fragment is alone in its cell on a clean face, where a film that grows is crowded and rough. Energies are electronic, with no zero-point energy unless they say so. The slab is Al32Ir32, with its lowest 32 atoms held, in a cell of 1.02 nm² by 25 Å, with a dipole correction. Its k-mesh is 2×2 shifted for structures and 3×3 for energies, which are extrapolated from a Gaussian smearing of 0.2 eV. Each energy had a search for lower electronic states. rev-vdW-DF2's also tested for a magnet, and the other methods have spin only where it found one. Wavenumbers are with the slab held still, so by the reduced mass the stretch of a bond to one of its atoms is too low, by up to about half where that atom is much the lighter. Reactants and products are each at their lowest found, and apart, from runs that aren't among those timed here. Free molecules and solids were relaxed in rev-vdW-DF2 too, in cells and meshes of their own, and each method has one cutoff for them and the slab. Atoms count as bonded within 1.22 times the sum of their covalent radii plus 0.1 Å, and hollows of different stacking aren't told apart.", "search": "The learned potential PET-MAD began 18 scans and 40 guesses with the bonds half made, and refined the lowest, which it also tried at 24 other places. Another learned potential climbed from 32 copies of the lowest tops. DFT tried 4 of the lowest paths, and a lower one may exist. Moves between sites and conformers are taken to be faster than the step. One calculator jumped between all these structures, which is the likely cause of any warning on its trajectory's energy.", "known_errors": ["Against 15 barriers of small molecules on Ru, Rh, Ir and NiAl, derived from measurements (three are those of functionals that match molecular beams, one of them RPBE), the mean absolute error was 0.41 eV (46% of the mean size) in rev-vdW-DF2, 0.50 (55%) in r²SCAN+rVV10, 0.35 (39%) in optB88-vdW and 0.16 (18%) in RPBE. On average rev-vdW-DF2 put the 7 from the gas 0.56 eV (77%) too low, the 5 splittings on the surface 0.29 eV (31%) too low and the 3 recombinations 0.28 eV (22%) too high. In rev-vdW-DF2, 29 differences between them of over 0.2 eV (0.87 on average) were 58% off, and 86% had the right sign. So rev-vdW-DF2 missed our pass mark (0.2 eV and 25%, with differences under 50% off and 85% right in sign). RPBE met it. Trends between faces are barely tested. No measured case had a halogen, a precursor or a large ligand, or was on Mo or a silicide.", "A random 162 steps were searched again on PET-MAD alone, about three times as hard and from another seed. In rev-vdW-DF2 its top was over 0.1 eV lower (about 14% of a typical barrier) in 24, and that much higher in 11. Only 10 of the lower ones were converged saddles that lead to the products, and those were at most 0.5 eV lower.", "As a test of the program alone, VASP made r²SCAN+rVV10 single points on the same structures for 1099 steps of smaller fragments without spin. Its barriers differed from our DFT code's by a mean 0.004 eV (0.6% of their mean size), and by at most 0.03."], "outcome": "The top is a saddle that was converged on DFT's forces, with a negative curvature along its mode. DFT relaxations from its two sides gave the structures before and after it. Those could stop at 0.05 eV/Å, so either may be a shelf and no true minimum.", "top_above_the_reactants_eV": {"rev-vdW-DF2": 1.02, "r²SCAN+rVV10": 1.2, "optB88-vdW": 0.96, "RPBE": 1.03, "range": "0.24 eV, 23% of their mean size (0.24 eV without RPBE)"}, "top_above_the_free_molecule_eV": {"rev-vdW-DF2": -0.12, "r²SCAN+rVV10": -0.12, "optB88-vdW": -0.15, "RPBE": 0.51, "range": "0.66 eV, 293% of their mean size (0.03 eV without RPBE)", "signs": "differ, but only by RPBE's"}, "reaction_energy_eV": {"rev-vdW-DF2": -0.14, "r²SCAN+rVV10": -0.14, "optB88-vdW": -0.16, "RPBE": 0.03, "range": "0.19 eV, 162% of their mean size (0.02 eV without RPBE)", "signs": "too near zero to tell"}, "rates": {"about": "By transition-state theory, at kT/h over the highest in free energy of the top and the two sides, with no tunnelling, diffusion or count of equivalent paths. Where two fragments meet, a constant is per site, and is to be multiplied by both coverages. The adsorbate's atoms vibrate harmonically on a rigid slab, with imaginary modes and those under 50 cm⁻¹ raised to that, which understates the entropy of what is loosely bound.", "°C": [200, 300, 400], "forward": {"rev-vdW-DF2_zero_point_change_to_the_top_eV": -0.26, "rev-vdW-DF2_prefactor_over_the_top_at_300_°C_per_s": "7.9e+12", "log10_rate_constant_per_s": {"rev-vdW-DF2": [4.6, 6.2, 7.2], "r²SCAN+rVV10": [2.7, 4.6, 5.9], "optB88-vdW": [5.3, 6.7, 7.7], "RPBE": [4.6, 6.1, 7.2], "range": [2.6, 2.1, 1.8], "range_without_RPBE": [2.6, 2.1, 1.8]}}, "backward": {"rev-vdW-DF2_zero_point_change_to_the_top_eV": -0.08, "rev-vdW-DF2_prefactor_over_the_top_at_300_°C_per_s": "1.4e+13", "log10_rate_constant_per_s": {"rev-vdW-DF2": [1.6, 3.6, 5.1], "r²SCAN+rVV10": [-0.3, 2.1, 3.7], "optB88-vdW": [2.1, 4.0, 5.4], "RPBE": [3.3, 5.1, 6.3], "range": [3.6, 3.0, 2.6], "range_without_RPBE": [2.4, 1.9, 1.7]}}, "from_the_gas": {"about": "Of an ideal gas that is trapped at every collision, and then either leaves or takes this step, on 15 sites a nm².", "collisions_per_site_and_s_at_10_Pa": [14000.0, 13000.0, 12000.0], "log10_chance_per_collision": {"rev-vdW-DF2": [-1.2, -1.5, -1.7], "r²SCAN+rVV10": [-1.2, -1.5, -1.7], "optB88-vdW": [-0.8, -1.2, -1.5], "RPBE": [-7.9, -7.0, -6.4], "range": [7.1, 5.8, 4.9], "range_without_RPBE": [0.4, 0.3, 0.2]}}}, "in_rev-vdW-DF2": {"apart": {"CH3NH2*": "N to 1 Ir", "CH3NH*": "N to 1 Al and 1 Ir", "H*": "H to 1 Ir"}, "along_the_path": {"before": {"eV_against_the_top_on_the_structures_mesh": -1.0, "parting_N5–H7_Å": 1.03, "bonded": "N to 1 Al"}, "top": {"eV_against_the_top_on_the_structures_mesh": 0.0, "parting_N5–H7_Å": 1.63, "bonded": "N to 1 Al; H to 1 Ir"}, "after": {"eV_against_the_top_on_the_structures_mesh": -1.19, "parting_N5–H7_Å": 3.68, "bonded": "N to 1 Al and 1 Ir; H to 1 Ir"}}, "at_the_top": {"bonds_to_the_slab_Å": {"N5–Al(s)": [1.91], "H7–Ir(s)": [1.75]}, "own_bonds_Å": {"C1–H2": 1.1, "C1–H3": 1.1, "C1–H4": 1.1, "C1–N5": 1.46, "N5–H6": 1.02}, "bader_charge_e": -0.47, "bader_charges_e": {"C1": 0.33, "H2": 0.01, "H3": 0.01, "H4": 0.01, "N5": -1.24, "H6": 0.35, "H7": 0.05}, "work_function_eV": {"clean": 5.22, "with_it": 4.69}, "d_band_centre_of_the_bonded_atoms_when_clean_eV": -1.69, "largest_move_of_a_slab_atom_Å": 0.38, "wavenumbers_cm-1": "563i 70 105 131 213 293 450 531 801 1017 1034 1076 1119 1304 1391 1423 1442 2893 2946 2980 3389", "structure_Å": "C1 0.00 0.00 3.20; H2 0.97 0.20 2.71; H3 -0.15 0.74 4.00; H4 0.07 -1.00 3.66; N5 -1.06 0.06 2.20; H6 -1.99 0.03 2.61; H7 -1.27 1.43 1.34; Al(s) -0.93 -0.46 0.37; Ir(s) -1.79 2.07 -0.20"}}, "notes": ["No barrier was sought between the gas and its adsorbed state."], "run_times": ["a search for a fragment's poses with the learned potential PET-MAD (71 atoms): 71 s on 16 vCPUs (AMD EPYC).", "a search for a step's saddles with the learned potential PET-MAD (71 atoms): 2,010 s on 16 vCPUs (Intel Xeon).", "rev-vdW-DF2 search for a saddle and its ends in our DFT code, with the learned potential PET-MAD choosing the steps, 2 runs (71 atoms): 528 to 642 s each on 16 vCPUs (AMD EPYC).", "rev-vdW-DF2 relaxation of a slab in our DFT code (64 atoms): 18 s on 16 vCPUs (AMD EPYC).", "rev-vdW-DF2 single point on a slab in our DFT code, with a search for lower electronic states, 3 runs (64 to 71 atoms): 13 to 182 s each on 16 vCPUs (AMD EPYC).", "r²SCAN+rVV10 single point on a slab in our DFT code, with a search for lower electronic states, 2 runs (64 to 71 atoms): 79 to 91 s each on 16 vCPUs (AMD EPYC).", "optB88-vdW single point on a slab in our DFT code, with a search for lower electronic states, 2 runs (64 to 71 atoms): 30 s each on 16 vCPUs (AMD EPYC).", "RPBE single point on a slab in our DFT code, with a search for lower electronic states, 2 runs (64 to 71 atoms): 19 to 69 s each on 16 vCPUs (AMD EPYC, Intel Xeon).", "searches for saddles and their ends with a learned potential, and not DFT (71 atoms): 11 s on one shared H100.", "rev-vdW-DF2 force constants of an adsorbate by finite differences in our DFT code, 2 runs (71 atoms): 222 to 243 s each on 16 vCPUs (AMD EPYC)."]}